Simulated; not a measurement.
{"property": "binding of a point defect to a dislocation", "host": "Si", "host_structure": "diamond-cubic", "dislocation": "perfect screw dislocation", "burgers_vector": "1/2⟨110⟩, 3.85 Å long", "line": "⟨110⟩", "form": "glide set, reconstructed with a double period, which in r²SCAN lies 0.08 eV/Å above the lowest form found", "defect": "S in place of Si", "series": ["Substitutes for Si, and its vacancy, at the perfect screw dislocation (glide set) in Si, by defect", "S in place of Si at the dislocations of Si, by dislocation", "Substitutional S at the perfect screw dislocation (glide set) in diamond-cubic elements, by host"], "definition": "The defect's energy in the perfect crystal less that at its best place found at the core, each over the same cell without it, so that a positive value means attraction. The defect is defined by the atoms added and removed, and may take any shape. The main value has the Fermi level at the middle of each method's own gap, and on each side the charge that HSE06 makes stable there, among those found. The cores' own bands keep their filling.", "cell": "A periodic cell of 576 atoms, 15.4 Å long along the line, has two straight dislocations of opposite sign. Each lies 19 Å from the nearest other, and the cell was strained to cancel its mean stress, except along the line. They were begun undissociated, and the cell is too small for widely split partials. One dislocation takes the defect.", "method": "Plane-wave PAW DFT in our DFT code, at 0 K, with no vibrations or spin–orbit coupling. Every run has a cutoff of 330 eV (the middle of its fade, and below the program's default for many elements) and Gaussian smearing of 0.01 eV. r²SCAN relaxed the structures, at its own lattice. The values in HSE06 and a dielectric-dependent r²SCAN hybrid (8.5% exact exchange, which is 1/ε∞ in r²SCAN) are single points on those. Each supercell's energy follows our DFT code's search for lower electronic states, magnetic ones included. The reference is a perfect supercell of 576 atoms with the same length along the line. Forces are under 0.02 eV/Å, at the k-point (¼, ¼, ¼). Charged cells have Kumagai and Oba's correction, with r²SCAN's static permittivity (a mean of 11.7), and the two cells are aligned by the potential at the atoms farthest from the cores. A charge counts only where our own test finds its carriers bound to the defect, and not spread through the cell or along a core. A carrier that only a hybrid's own relaxation would trap is missed.", "search": "At the core the learned potential PET-MAD made 63 relaxations, from unlike sites and from random leaps. At each charge of the main search another learned potential relaxed 43 starts. DFT relaxed 16 structures: the lowest of those and some sites picked for their strain or bonding, and at other charges its own lowest. The perfect crystal was searched likewise, with 7 in DFT.", "known_errors": "This kind of calculation missed its small check against measurements. In Si, r²SCAN binds neutral O 44% and neutral B 90% more strongly than measured, and neutral Au 53% more weakly, though measurements average over sites. A weaker check of sites, mostly against images of nitride alloys, passed with 9 of 10: in eight cases in GaN, AlN and diamond (four from one experiment) r²SCAN puts the solute on the observed side of the core, as its size alone would, and in GaN it picks the dislocation that gathers more Al, but not the one that gathers more Mg. Binding energies in other hosts, and the charge levels, are unchecked. In 15 repeats, a cell with 1.8 times the atoms changed r²SCAN's binding by 0.025 eV (3%) on average, and by up to 0.08 eV (20%) for a charged dopant in GaAs. In 5, a longer line changed it by 0.016 eV (1%) on average. In 29 random cases, two searches from different seeds, one twice as wide and neither with exchanges of atoms, gave main values within 0.05 eV in 25. For a vacancy and an interstitial in SiC they differed by 0.6 and 0.7 eV (19 and 66%). In 6 cases the energy at some charge differed by over 0.1 eV, so the other charges and the levels are less sure. On 67 bindings in 14 semiconductors, r²SCAN in VASP differed by 0.024 eV (2%) on average, and at most by 0.18 eV (43%), for Cu in InP. That leaves out five in which VASP ended in another spin state, and those in which it gave no value. In 58 tests of r²SCAN, PBEsol and RPBE on small cells, these settings gave forces within 0.5% of those at 600 eV with the default cores.", "doubts": ["Some of these results are doubtful; see the notes after them."], "charge": {"at_the_core": 0, "in_the_perfect_crystal": 1}, "binding_energy_eV": {"r²SCAN": 1.36, "HSE06": 1.38, "dielectric-dependent r²SCAN hybrid": 1.4}, "agreement": "All find attraction. They span 0.04 eV, or 3% of their mean size.", "by_charge": {"+2": {"r²SCAN at the core": "3 Si at 2.25–2.31 Å, 0.0 μB, but not stable while the clean core is neutral, so the core itself may hold these carriers", "r²SCAN in the perfect crystal": "4 Si at 2.43 Å, 0.0 μB"}, "+1": {"r²SCAN at the core": "3 Si at 2.24–2.30 Å, 1.0 μB", "r²SCAN in the perfect crystal": "4 Si at 2.44–2.47 Å, 1.0 μB", "binding_eV": {"r²SCAN": 1.22, "HSE06": 1.3}}, "0": {"r²SCAN at the core": "2 Si at 2.20–2.24 Å, 0.0 μB", "r²SCAN in the perfect crystal": "4 Si at 2.46–2.48 Å, 0.0 μB", "binding_eV": {"r²SCAN": 1.56, "HSE06": 1.73}}, "−2": {"r²SCAN at the core": "not calculated", "r²SCAN in the perfect crystal": "leaves electrons in a band"}}, "charge_levels": {"about": "Transitions between the charges that count, in eV above the perfect crystal's valence edge, so with no shallow, hydrogen-like ones. HSE06 has only the charges that r²SCAN makes stable in or near its gap, at the core or in the crystal. The core's are given only within the window in which the clean core stays neutral, as judged by the clean array's bands and by opening a bond to trap two carriers.", "r²SCAN": {"crystal's_gap": 0.77, "in_the_perfect_crystal": {"+2/+1": 0.23, "+1/0": 0.58}, "window": [0.21, 0.57], "at_the_core": {"+1/0": 0.25}, "binding_eV_with_the_Fermi_level_at_the_window's_ends": [1.21, 1.54]}, "HSE06": {"crystal's_gap": 1.15, "in_the_perfect_crystal": {"+2/+1": 0.55, "+1/0": 0.92}, "window": [0.22, 0.95], "at_the_core": {"+1/0": 0.49}, "binding_eV_with_the_Fermi_level_at_the_window's_ends": [0.96, 1.73]}}, "by_place": {"about": "r²SCAN's binding at each unlike place that it relaxed, with the charge 0 there and in the perfect crystal.", "columns": ["x from the core's middle (Å)", "y", "the clean site's volume (% over the crystal's)", "nearest atoms", "binding (eV)"], "rows": [[0.1, -0.8, 4.7, "2 Si at 2.20–2.24 Å", 1.56], [-2.6, 0.1, 4.8, "2 Si at 2.16–2.17 Å", 1.51], [0.8, -0.7, 4.5, "3 Si at 2.23–2.31 Å", 1.4], [0.9, -0.5, 4.7, "3 Si at 2.22–2.32 Å", 1.4], [0.3, -3.0, 4.9, "2 Si at 2.16 Å", 1.4], [3.0, 2.4, 1.9, "3 Si at 2.24–2.31 Å", 1.38], [3.0, 2.5, 2.0, "3 Si at 2.26–2.29 Å", 1.31], [-4.1, 0.7, -3.7, "4 Si at 2.27–2.78 Å", 1.03], [-9.4, -9.8, 0.1, "4 Si at 2.43–2.47 Å", 0.2, "between the dislocations"]]}, "structures_in_r²SCAN": {"about": "Of the main states. Atoms are given in Å from the guest, with z along the line, and at the core y normal to {111}. The crystal's nearest neighbours are 2.36 Å apart. A Löwdin charge depends on its basis, and suits only a comparison of the two places.", "clean_core": {"period_ang": 7.7, "in_7.70_ang_of_line": {"rings_of_3_4_5_or_7_atoms": {"5": 4, "7": 8}, "atoms_without_their_four_usual_neighbours": {}}, "shortest_and_longest_bonds_ang": {"Si–Si": [2.29, 2.52]}, "least_and_greatest_bond_angle_deg": [92, 126]}, "at_the_core": {"ang_from_the_core's_middle": 0.8, "clean_site's_Voronoi_volume_percent_over_the_crystal's": 4.7, "clean_site's_neighbours": {"Si": 4}, "electron's_potential_energy_at_the_clean_site_over_the_far_atoms'_eV": -0.16, "nearest_atoms": "2 Si at 2.20–2.24 Å", "ang_off_its_site": 1.16, "host_atoms_that_moved_over_0.3_bonds": 0, "Lowdin_charge_e": -0.26, "moment_added_to_the_cell_muB": 0.0, "atoms": ["S 0.00 0.00 0.00", "Si 0.76 0.14 -2.06", "Si 0.47 -2.00 0.88", "Si -0.35 1.36 2.41", "Si -1.73 -2.75 0.57", "Si -2.62 0.48 1.96", "Si 2.32 1.21 2.13", "Si 1.73 -2.91 -0.82", "Si 0.61 -2.08 -2.76", "Si -0.88 1.38 -3.12", "Si -2.86 0.47 -2.08", "Si 2.81 1.19 -1.88", "Si -2.81 -1.86 -1.46", "Si 3.67 0.37 0.12", "Si -0.64 3.54 1.35", "Si -3.81 1.26 -0.06", "Si -2.74 -1.86 2.45"]}, "in_the_perfect_crystal": {"nearest_atoms": "4 Si at 2.44–2.47 Å", "ang_off_its_site": 0.01, "host_atoms_that_moved_over_0.3_bonds": 0, "Lowdin_charge_e": -0.08, "moment_added_to_the_cell_muB": 1.0, "guest's_Hirshfeld_moment_muB": 0.06, "charge_correction_eV": 0.07, "atoms": ["S 0.00 0.00 0.00", "Si 0.00 2.44 0.00", "Si -2.31 -0.82 0.00", "Si 1.16 -0.82 -2.01", "Si 1.16 -0.82 2.01", "Si -1.12 3.13 -1.94", "Si 2.25 3.13 0.00", "Si -1.12 3.13 1.95", "Si -2.20 -3.16 0.00", "Si -3.33 0.01 -1.94", "Si -3.33 0.01 1.95", "Si 1.11 -3.16 -1.91", "Si 3.35 0.01 -1.91", "Si -0.02 0.01 -3.86", "Si 1.11 -3.16 1.91", "Si -0.01 0.01 3.86", "Si 3.35 0.01 1.91"]}}, "notes_on_the_results": {"doubts": ["With the guest replaced by Si again, the dislocation relaxed up to 0.46 eV below the clean cell in r²SCAN. In every method such a fall is taken off the binding of each state whose core has changed in that way, which the main one's hasn't. A state that is only about halfway there is unsure by the whole fall, and a level includes any difference between its two charges' falls."]}, "run_times": ["r²SCAN relaxation of the host alone in the dipole's cell, with a search for lower electronic states, in our DFT code (576 atoms): 301 s on 32 vCPUs (AMD EPYC).", "a search of a defect's sites and shapes, with the learned potential PET-MAD, 2 runs (576 atoms): 152 to 432 s each on 16 vCPUs (AMD EPYC).", "r²SCAN relaxation of the defect in the dipole's cell, with a search for lower electronic states, in our DFT code, 16 runs (576 atoms): 26 to 81 s each on one H100.", "relaxations with a learned potential, and not DFT, 8 runs (576 atoms): 3 to 10 s each on one shared H100.", "r²SCAN relaxation of the host after the guest has left, in the dipole's cell, with a search for lower electronic states, in our DFT code, 2 runs (576 atoms): 27 to 28 s each on one H100.", "HSE06 single point of the defect in the dipole's cell, with a search for lower electronic states, in our DFT code, 3 runs (576 atoms): 48 to 49 s each on one H100.", "HSE06 single point of the host alone in the dipole's cell, with a search for lower electronic states, in our DFT code (576 atoms): 44 s on one H200.", "r²SCAN relaxation of carriers that the clean core traps, in the dipole's cell, with a search for lower electronic states, in our DFT code, 2 runs (576 atoms): 362 to 719 s each on 32 vCPUs (AMD EPYC).", "dielectric-dependent r²SCAN hybrid single point of the defect in the dipole's cell, with a search for lower electronic states, in our DFT code (576 atoms): 60 s on one H100.", "dielectric-dependent r²SCAN hybrid single point of the host alone in the dipole's cell, with a search for lower electronic states, in our DFT code (576 atoms): 59 s on one H200.", "r²SCAN relaxation of the host alone in the perfect supercell, with a search for lower electronic states, in our DFT code (576 atoms): 321 s on 32 vCPUs (AMD EPYC).", "r²SCAN relaxation of the defect in the perfect supercell, with a search for lower electronic states, in our DFT code, 7 runs (576 atoms): 27 to 70 s each on one H100.", "HSE06 single point of the defect in the perfect supercell, with a search for lower electronic states, in our DFT code, 3 runs (576 atoms): 45 to 50 s each on one H100.", "HSE06 single point of the host alone in the perfect supercell, with a search for lower electronic states, in our DFT code (576 atoms): 47 s on one H100.", "dielectric-dependent r²SCAN hybrid single point of the defect in the perfect supercell, with a search for lower electronic states, in our DFT code (576 atoms): 61 s on one H100.", "dielectric-dependent r²SCAN hybrid single point of the host alone in the perfect supercell, with a search for lower electronic states, in our DFT code (576 atoms): 56 s on one H200."]}